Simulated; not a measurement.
{"formula": "La3Au7Ge4", "space_group": "C2/m", "property": "band gap", "method": {"name": "HSE06, without phonons or spin–orbit coupling", "program": "dft", "known_error": "In our tests HSE06 closed several narrow gaps, of up to 0.3 eV, and an optical one of 0.75 eV. A zero can also be false where the real crystal has a lower symmetry."}, "values": {"band_gap_eV": 0.0, "band_gap_with_spin_orbit_eV": null}, "structure": {"cell": {"a": 16.578, "b": 4.475, "c": 9.754, "beta": 125.68}, "sites": [["La", "2a", 0, 0, 0], ["La", "4i", 0.3099, 0, 0.3082], ["Au", "2c", 0, 0, 0.5], ["Au", "4i", 0.1465, 0, 0.4084], ["Au", "4i", 0.3338, 0, 0.974], ["Au", "4i", 0.4906, 0, 0.6978], ["Ge", "4i", 0.1306, 0, 0.8481], ["Ge", "4i", 0.3318, 0, 0.7073]], "relaxed_in": "r²SCAN", "starting_structure": "a calculated one from the Alexandria database"}, "ground_state": {"method": "r²SCAN", "program": "dft", "energy_above_hull_meV_per_atom": 30, "band_gap_eV": 0.0, "band_gap_with_spin_orbit_eV": 0.0, "magnetic_order": "none"}, "notes_on_the_results": {"notes": ["HSE06 with spin–orbit coupling wasn't run, since so plain a metal would have no gap with it either."]}, "run_times": {"this_property": ["HSE06 single point with band energies (14 atoms, 60 k-points, bands at 13 k-points): 35 s on 16 vCPUs (AMD EPYC)."]}}